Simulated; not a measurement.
{"formula": "C15H13N3", "space_group": "P-1", "property": "orbital make-up of the electronic states", "method": {"name": "r²SCAN+rVV10, with Löwdin's projections of the states", "program": "our DFT code", "known_error": "In our tests on 61 crystals, our DFT code and VASP agreed within 0.05 eV on a centre and 1 point on a share nine times in ten, but another choice of orbitals often changes a share by 10 to 60% of itself, and typically moves a centre by 0.1 eV, or by 0.3 for an early metal's d and 0.7 for a metal's p."}, "notes": ["Our DFT code projects the states on free atoms' orbitals, made orthogonal by Löwdin's method, and our own script averages over energy, so counts and shares are approximate.", "A shell's centre is the mean energy of the middle 80% of its filled states, over all its element's atoms, and its marks are the means around their 10% and 90% points. Its count includes its share of the bonds, so a formally empty shell has one too.", "Energies are from the valence-band top, and states are counted down to −12 eV. A shell may have gaps between its marks, so its centre is a mean and needn't be a level. Weight in a distant band can pull a mark far out, and the centre too.", "The shares of the highest filled and the lowest empty state are means over any states that are degenerate with them. Those within 0.3 eV can differ, since a flatter band nearby can outweigh that state.", "The rest of the states lies in shells that aren't named, such as most elements' outer s, or in no orbital, as between the atoms.", "The remaining notes are on the crystal's structure and ground state.", "In a crystal of molecules, the gap in r²SCAN+rVV10 was typically 35 to 45% narrower than by G₀W₀ in our tests."], "caution": "Some of these results are doubtful; see the notes after them.", "structure": {"cell": {"a": 7.467, "b": 8.199, "c": 11.261, "alpha": 76.02, "beta": 77.9, "gamma": 60.39}, "sites": [["C", "2i", 0.0048, 0.2967, 0.2539], ["C", "2i", 0.0365, 0.6286, 0.6373], ["C", "2i", 0.0783, 0.5912, 0.8543], ["C", "2i", 0.1522, 0.8153, 0.2421], ["C", "2i", 0.1689, 0.4353, 0.6352], ["C", "2i", 0.1649, 0.0711, 0.4072], ["C", "2i", 0.1911, 0.9707, 0.2047], ["C", "2i", 0.2046, 0.6984, 0.1561], ["C", "2i", 0.2109, 0.3992, 0.8505], ["C", "2i", 0.2559, 0.3234, 0.7424], ["C", "2i", 0.291, 0.7411, 0.0386], ["C", "2i", 0.3011, 0.887, 0.4702], ["C", "2i", 0.3208, 0.9008, 0.0113], ["C", "2i", 0.3535, 0.8635, 0.5822], ["C", "2i", 0.4929, 0.6787, 0.6514], ["H", "2i", 0.039, 0.6499, 0.9379], ["H", "2i", 0.0798, 0.7899, 0.3341], ["H", "2i", 0.1743, 0.5774, 0.1804], ["H", "2i", 0.1983, 0.3743, 0.5536], ["H", "2i", 0.2768, 0.3056, 0.9333], ["H", "2i", 0.2903, 0.9889, 0.6255], ["H", "2i", 0.3336, 0.6533, 0.9691], ["H", "2i", 0.3595, 0.1728, 0.7433], ["H", "2i", 0.3637, 0.7659, 0.4232], ["H", "2i", 0.3895, 0.9387, 0.921], ["H", "2i", 0.4134, 0.6452, 0.7398], ["H", "2i", 0.373, 0.3164, 0.328], ["H", "2i", 0.451, 0.4382, 0.3995], ["N", "2i", 0.0667, 0.2294, 0.4548], ["N", "2i", 0.1311, 0.1029, 0.2848], ["N", "2i", 0.2731, 0.0144, 0.0926]], "relaxed_in": "r²SCAN+rVV10", "starting_structure": "a measured one from the Crystallography Open Database"}, "values": {"filled_shells": {"C 2p": {"electrons_per_atom": 2.8, "centre_eV": -4.96, "lower_mark_eV": -9.5, "upper_mark_eV": -1.1}, "H 1s": {"electrons_per_atom": 0.7, "centre_eV": -5.71, "lower_mark_eV": -9.7, "upper_mark_eV": -3.2}, "N 2p": {"electrons_per_atom": 3.6, "centre_eV": -4.43, "lower_mark_eV": -10.3, "upper_mark_eV": -0.9}}, "shares_within_0.3_eV_of_the_valence_band_top_percent": {"C 2p": 84, "N 2p": 13, "H 1s": 3, "the rest": 1}, "shares_within_0.3_eV_of_the_conduction_band_bottom_percent": {"C 2p": 75, "N 2p": 18, "H 1s": 3, "the rest": 4}, "shares_of_the_highest_filled_state_percent": {"C 2p": 85, "N 2p": 13, "H 1s": 1, "the rest": 1}, "shares_of_the_lowest_empty_state_percent": {"C 2p": 73, "N 2p": 20, "H 1s": 2, "the rest": 5}}, "ground_state": {"method": "r²SCAN+rVV10", "program": "our DFT code", "energy_above_hull_meV_per_atom": 193, "magnetic_order": "none"}, "notes_on_the_results": {"notes": ["What a shell has below the lowest energy that is counted, as in the 2s bands of N, O and F, is left out, so its count can be short. That limit may run through a band here, so the marks and centres of N 2p may depend on it.", "The remaining notes are on the crystal's structure and ground state.", "Its volume ends 6% smaller than in the measured structure from which it began. The calculation leaves out thermal and zero-point expansion."]}, "run_times": {"this_property": ["Our DFT code, r²SCAN+rVV10 single point with density of states (62 atoms, 48 k-points, 360-point k-mesh for the density of states): 83 s on 16 vCPUs (AMD EPYC)."]}}